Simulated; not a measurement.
{"material": "a (101) superlattice of rutile TiO₂ and GeO₂, with 3 and 1 planes of cations in turn, stress-free", "wanted": "its permittivity, soft modes and gap, as a capacitor's dielectric", "series": ["a (101) superlattice of rutile TiO₂ and another oxide, with 3 and 1 planes of cations in turn, stress-free: that oxide changes", "a (hkl) superlattice of rutile TiO₂ and GeO₂, with 3 and 1 planes of cations in turn, stress-free: the layers' plane changes", "a (101) superlattice of rutile TiO₂ and GeO₂, stress-free: the number of planes of each changes"], "method": "Plane-wave PAW DFT in VASP 6.6.1 (a patched build, r10), at 0 K and without spin, in a neutral periodic cell, Ti₁₂Ge₄O₃₂. It has a cutoff of 600 eV, mostly the GW potentials, a correction for Pulay stress, and 32 k-points, moved a quarter of a step off Γ. The learned potential PET-MAD searched for distortions from 34 shaken starts, and PBEsol relaxed its lowest minimum. Each functional relaxed the atoms and the lattice itself, and went on downhill wherever a vibration at Γ was unstable, alone or with a strain, whose stiffness was taken from the learned potential. So only distortions with this cell's period were tried. Force constants are by central differences: along all 141 directions in PBEsol, and along the soft and polar ones (15 in r²SCAN+rVV10 and 16 in the LDA) in the others, with PBEsol's between the rest. Optical permittivities and Born charges are by perturbation theory, which VASP doesn't have for meta-GGAs. So each permittivity that is labelled r²SCAN+rVV10 has that functional's structure and forces, but PBEsol's optical part and Born charges on that structure. For fields of 1 MV/cm, the atoms are relaxed at fixed strain under the field's forces on their zero-field Born charges, with the symmetry that the field leaves. Gaps are on a finer mesh through Γ. A hybrid's is for the r²SCAN+rVV10 structure, as PBEsol's gap there plus the hybrid's change from it on a coarse mesh. The dielectric-dependent hybrid is PBE0 with its share of exact exchange set to 1 over PBEsol's mean optical permittivity there. In r²SCAN+rVV10 the force on an atom of Ge has a numerical ripple as it crosses the real-space grid. That was measured by sliding the whole crystal rigidly, at one k-point, and taken off the force constants, though some of it remains in the structure and in the values in a field. ", "definitions": "Permittivities are relative and at fixed strain, for one domain with classical ions at 0 K, and have no part from moving walls, hopping defects or carriers. a, b and c are the conventional axes of the ideal rutile structure, as this cell deforms them. Where it shears them, values along a, b and c are along the three perpendicular directions that lie nearest to them. A mean is a third of the trace. A numerical range is for every force constant being 0.1 eV/Å² stiffer or softer, and a permittivity is given as over a value where a direction that carries a dipole is too flat to resolve. The permittivity between two fields is the change in electric displacement over the change in field, each applied to the relaxed cell. An axis's soft mode is the lowest transverse vibration that gives at least a tenth of the ions' permittivity along it, or else the one that gives most. Where several give about a tenth, a slight change in the forces can change which that is. A negative frequency is an imaginary one. A polar distortion is one that allows a polarisation which the ions on their ideal sites wouldn't, and may be only a dopant's off-centring. Shifts are from the nearest ideal sites, less the anions' mean shift. Their polarisation has no part from the electrons, and includes that of the atoms that move around a dopant or vacancy, which isn't ferroelectricity. Space groups hold within 0.012 Å, and coordinations are Hoppe's effective ones. A cell's framework is the bonds of the cations on Ti's sites, up to 1.3 times each one's mean length. The cell counts as its phase while it keeps most of the ideal framework's bonds, gains few others, and keeps roughly its shape, so it may be tilted, distorted, or rebuilt around a dopant.", "known_errors": ["Against measurements, where the first method is judged by marks that were set beforehand. In these checks alone, a cell with any polar distortion counts as having a 1/ε of 0, since none of the measured crystals is ferroelectric.", "1/ε of rutile, anatase, SnO₂ and GeO₂ at room temperature, in r²SCAN+rVV10, PBEsol and the LDA: 7 values are off by a mean 27%, 31% and 21%, or with signs −23%, −31% and −19% (mark 20%). That misses.", "1/ε of rutile, titanates and BaZrO₃ under 50 K, in r²SCAN+rVV10, PBEsol and the LDA: 6 values are off by a mean 32%, 49% and 31%, or with signs −27%, −49% and −2.7% (mark 20%). That misses.", "1/ε between undoped oxides or their axes, in r²SCAN+rVV10, PBEsol and the LDA: 20 changes are off by 23%, 24% and 26% of their mean size (mark 50%); the sign is right in 20, 20 and 20 of 20 (mark 80%). That passes. Scored again afterwards, with each polar cell's own permittivity: 20 changes are off by 24%, 26% and 26% of their mean size; the sign is right in 20, 19 and 20 of 20.", "SrTiO₃'s permittivity between ±1 MV/cm at room temperature, from a fit that is probably extrapolated, and which of two directions in rutile a field lowers more, in r²SCAN+rVV10, PBEsol and the LDA: 1 value is off by 39%, 54% and 17%, or with signs 39%, 54% and 17% (mark 30%); the sign is right in 1, 1 and 1 of 1 (mark 100%). That misses.", "Undoped oxides' soft modes at room temperature, in r²SCAN+rVV10, PBEsol and the LDA: 11 values are off by a mean 17%, 27% and 15%, or with signs −14%, −27% and −9% (mark 15%). That misses.", "Undoped oxides' lattice constants at room temperature, in r²SCAN+rVV10, PBEsol and the LDA: 12 values are off by a mean 0.2%, 0.3% and 1.2%, or with signs −0.2%, −0.3% and −1.2% (mark 0.5%). That passes.", "Undoped oxides' optical permittivity, which for the first method is PBEsol's on its structure, in r²SCAN+rVV10, PBEsol and the LDA: 7 values are off by a mean 15%, 16% and 15%, or with signs 15%, 16% and 15% (mark 10%). That misses.", "Undoped oxides' gaps, mostly optical ones, in HSE06, the dielectric-dependent hybrid, r²SCAN+rVV10, PBEsol and the LDA: 18 values are off by a mean 8%, 6%, 29%, 42% and 40%, or with signs −2.6%, 3.0%, −29%, −42% and −40% (mark 10%); 11 changes are off by 38%, 20%, 38%, 48% and 43% of their mean size (mark 50%); the sign is right in 10, 11, 10, 9 and 10 of 11 (mark 80%). That passes.", "No superlattice has a check against measurements.", "Undoped rutile TiO₂ is much too soft here. Its permittivity in r²SCAN+rVV10 is about 270 along a and 440 along c, against a measured 90 and 167 at room temperature, and 115 and 251 at 4 K (Samara and Peercy). So it probably turns polar too readily with strain or dopants. In PBEsol even the stress-free crystal distorts, by its vibration at (½, ½, ¼), which the real one doesn't.", "A ferroelectric cell's permittivity is that of one frozen domain. So a dopant or strain that makes it more polar can lower it here, and yet raise it at room temperature, by bringing the Curie point nearer. No such permittivity has a check against measurements.", "A finer k-mesh moved a soft mode's force constant by up to 0.1 eV/Å² in rutile, anatase and SrTiO₃, which is about 3% of a permittivity of 100, and 30% of one of 1,000. Equivalent axes can differ by as much. Four cases were repeated whole on finer meshes, which moved their gaps by under 1%.", "In the first 63 repeats in Quantum ESPRESSO, with other potentials, PBEsol's 1/ε differed by a median 3%. Soft crystals differed more: KTaO₃'s permittivity was about 330 here and 2,500 there, and BaO's 109 and 75.", "The learned potential slightly favours polar forms. Of the first 135 cells that were searched again from another seed, two ended lower, by 1 and 4 meV per formula unit. "], "static_permittivity_normal_to_the_layers": {"r²SCAN+rVV10": 52.7, "LDA": 51.2}, "static_permittivity_along_a_b_c": {"r²SCAN+rVV10": [91.7, 84.5, 73.4], "LDA": [74.6, 74.2, 65.2]}, "mean_static_permittivity": {"r²SCAN+rVV10": 83.2, "LDA": 71.3}, "principal_static_permittivities": {"r²SCAN+rVV10": [52.5, 84.5, 113], "LDA": [50.9, 74.2, 88.9]}, "optical_permittivity_along_a_b_c": {"LDA": [6.39, 6.49, 7.47]}, "normal to the layers": {"static_permittivity's_numerical_range": {"r²SCAN+rVV10": [51.8, 53.6], "LDA": [50.4, 52.0]}, "permittivity_between_fields_of_±1_MV_per_cm": {"r²SCAN+rVV10": 52.1, "LDA": 51.0}, "polarisation_gained_in_each_field_uC_per_cm2": {"r²SCAN+rVV10": [4.52, 4.52], "LDA": [4.43, 4.43]}, "energy_stored_in_each_field_J_per_cm3": {"r²SCAN+rVV10": [2.26, 2.26], "LDA": [2.21, 2.21]}}, "soft_mode_along_a_b_c_per_cm": {"r²SCAN+rVV10": [69, 116, 69], "LDA": [80, 120, 80]}, "its_share_of_the_ions'_permittivity": {"r²SCAN+rVV10": [0.4, 0.3, 0.36], "LDA": [0.25, 0.31, 0.3]}, "gap_eV": {"r²SCAN+rVV10": 2.32, "LDA": 1.91, "HSE06": 3.55, "dielectric-dependent hybrid": 3.3}, "dielectric-dependent_hybrid's_share_of_exact_exchange": 0.147, "space_group": {"r²SCAN+rVV10": "P2_1/c", "PBEsol": "P2_1/c", "LDA": "P2_1/c"}, "a_b_c_A": {"r²SCAN+rVV10": [4.536, 4.533, 2.945], "LDA": [4.507, 4.502, 2.92]}, "angles_deg": {"r²SCAN+rVV10": [90.0, 89.9, 90.0], "LDA": [90.0, 89.9, 90.0]}, "volume_per_formula_unit_A3": {"r²SCAN+rVV10": 30.28, "LDA": 29.63}, "mean_polar_shift_of_Ti_along_a_b_c_A": {"r²SCAN+rVV10": [0.0, 0.0, 0.0], "LDA": [0.0, 0.0, 0.0]}, "what_explains_them_in_r²SCAN+rVV10": {"by_element": {"Ti": {"mean_bond_A": 1.947, "shortest_bond_A": 1.87, "coordination": 5.9, "largest_shift_A": 0.13}, "Ge": {"mean_bond_A": 1.903, "shortest_bond_A": 1.869, "coordination": 6.0, "largest_shift_A": 0.0}, "O": {"largest_shift_A": 0.06}}, "framework's_bonds": {"ideal": 96, "lost": 0, "new": 0}, "valence_edge": {"over_the_mean_potential_at_the_oxygen_cores_eV": 122.91, "elements'_shares": {"O": 0.99}}, "conduction_edge": {"over_the_mean_potential_at_the_oxygen_cores_eV": 125.23, "elements'_shares": {"Ti": 0.96}}}, "changes": {"from": "rutile TiO₂, stress-free", "1000 over the mean static permittivity": {"r²SCAN+rVV10": 8.9, "LDA": 9.9, "methods_agree_on_the_sign": "yes"}, "the gap, in eV": {"r²SCAN+rVV10": 0.11, "LDA": 0.07, "HSE06": 0.15, "dielectric-dependent hybrid": 0.3, "methods_agree_on_the_sign": "yes"}}, "r²SCAN+rVV10_structure": {"cell_A": [[0.0, 4.533, 0.0], [9.078, 0.0, 5.898], [9.067, 0.0, -5.88]], "fractional_positions": {"Ti": "0.5010 0.9952 0.2407; 0.9990 0.9952 0.9907; 0.5000 0.2500 0.0000; 0.5010 0.9952 0.7407; 0.9990 0.9952 0.4907; 0.5000 0.2500 0.5000; 0.0000 0.2500 0.2500; 0.4990 0.5048 0.2593; 0.0010 0.5048 0.0093; 0.0000 0.2500 0.7500; 0.4990 0.5048 0.7593; 0.0010 0.5048 0.5093", "Ge": "0.5000 0.7500 0.0000; 0.5000 0.7500 0.5000; 0.0000 0.7500 0.2500; 0.0000 0.7500 0.7500", "O": "0.1958 0.0749 0.3247; 0.3042 0.0749 0.0747; 0.6955 0.1714 0.1748; 0.1955 0.3286 0.0752; 0.1958 0.0749 0.8247; 0.3042 0.0749 0.5747; 0.6955 0.1714 0.6748; 0.8045 0.1714 0.4248; 0.1955 0.3286 0.5752; 0.3045 0.3286 0.3252; 0.6958 0.4251 0.4253; 0.8042 0.4251 0.1753; 0.1878 0.5818 0.3235; 0.3122 0.5818 0.0735; 0.7022 0.6779 0.1709; 0.2022 0.8221 0.0791; 0.8045 0.1714 0.9248; 0.3045 0.3286 0.8252; 0.6958 0.4251 0.9253; 0.8042 0.4251 0.6753; 0.1878 0.5818 0.8235; 0.3122 0.5818 0.5735; 0.7022 0.6779 0.6709; 0.7978 0.6779 0.4209; 0.2022 0.8221 0.5791; 0.2978 0.8221 0.3291; 0.6878 0.9182 0.4265; 0.8122 0.9182 0.1765; 0.7978 0.6779 0.9209; 0.2978 0.8221 0.8291; 0.6878 0.9182 0.9265; 0.8122 0.9182 0.6765"}}, "run_times": ["a search with the learned potential PET-MAD, 3 runs (24 to 48 atoms): 45 to 166 s each on 16 vCPUs (AMD EPYC).", "PBEsol relaxation in VASP, 2 runs (48 atoms): 1,786 to 2,637 s each on 32 vCPUs (AMD EPYC).", "PBEsol forces on displaced atoms in VASP, 22 runs (48 atoms): 998 to 3,189 s each on 32 vCPUs (AMD EPYC, Intel Xeon).", "r²SCAN+rVV10 relaxation in VASP (48 atoms): 5,085 s on 32 vCPUs (AMD EPYC).", "PBEsol permittivity and Born charges by perturbation theory in VASP, 2 runs (48 atoms): 11,267 to 14,759 s each on 32 vCPUs (AMD EPYC).", "r²SCAN+rVV10 forces on displaced atoms in VASP, 7 runs (48 atoms): 2,021 to 3,214 s each on 32 vCPUs (AMD EPYC, Intel Xeon).", "r²SCAN+rVV10 forces on a crystal that slides across the grid in VASP, 4 runs (24 to 48 atoms): 154 to 3,301 s each on 16 vCPUs (AMD EPYC, Intel Xeon).", "r²SCAN+rVV10 relaxation under constant forces in VASP (48 atoms): 5,204 s on 32 vCPUs (Intel Xeon).", "r²SCAN+rVV10 levels on a fine mesh in VASP (48 atoms): 628 s on 32 vCPUs (Intel Xeon).", "PBEsol relaxation under constant forces in VASP, 2 runs (48 atoms): 1,071 to 2,528 s each on 32 vCPUs (AMD EPYC, Intel Xeon).", "PBEsol levels on a fine mesh in VASP, 2 runs (48 atoms): 266 to 478 s each on 32 vCPUs (AMD EPYC, Intel Xeon).", "LDA relaxation in VASP, 2 runs (48 atoms): 1,280 to 1,791 s each on 32 vCPUs (AMD EPYC).", "LDA forces on displaced atoms in VASP, 7 runs (48 atoms): 890 to 2,072 s each on 32 vCPUs (AMD EPYC, Intel Xeon).", "LDA permittivity and Born charges by perturbation theory in VASP (48 atoms): 11,125 s on 32 vCPUs (AMD EPYC).", "LDA relaxation under constant forces in VASP (48 atoms): 2,301 s on 32 vCPUs (AMD EPYC).", "LDA levels on a fine mesh in VASP (48 atoms): 2,029 s on 32 vCPUs (AMD EPYC).", "HSE06 single point in VASP, 3 runs (24 to 48 atoms): 557 to 1,940 s each on 32 vCPUs (AMD EPYC, Intel Xeon).", "dielectric-dependent hybrid single point in VASP (48 atoms): 1,514 s on 32 vCPUs (Intel Xeon).", "PBEsol relaxation in VASP, 6 runs (24 atoms): 185 to 577 s each on 16 vCPUs (AMD EPYC, Intel Xeon).", "PBEsol forces on displaced atoms in VASP, 9 runs (24 atoms): 512 to 931 s each on 16 vCPUs (AMD EPYC, Intel Xeon).", "r²SCAN+rVV10 relaxation in VASP, 4 runs (24 atoms): 936 to 1,492 s each on 16 vCPUs (AMD EPYC, Intel Xeon).", "PBEsol permittivity and Born charges by perturbation theory in VASP, 2 runs (24 atoms): 937 to 1,226 s each on 16 vCPUs (AMD EPYC).", "r²SCAN+rVV10 forces on displaced atoms in VASP, 4 runs (24 atoms): 676 to 924 s each on 16 vCPUs (AMD EPYC, Intel Xeon).", "LDA relaxation in VASP, 2 runs (24 atoms): 311 to 877 s each on 16 vCPUs (AMD EPYC).", "LDA forces on displaced atoms in VASP, 2 runs (24 atoms): 286 to 407 s each on 16 vCPUs (AMD EPYC, Intel Xeon).", "PBEsol levels on a fine mesh in VASP, 2 runs (24 atoms): 126 to 295 s each on 16 vCPUs (AMD EPYC, Intel Xeon)."]}